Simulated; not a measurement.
{"formula": "VRhIrPt", "space_group": "Pmmm", "property": "relaxed structure and formation energy", "method": {"name": "r²SCAN", "program": "dft", "known_error": "On magnetic metals in our tests, it missed measured formation enthalpies by 0.08 eV per atom and volumes by 2% on average. Its competing phases and elements may have used any of our builds. Put on one zero, their energies agreed within 0.13 meV per atom in nine of ten, but about one magnetic run in fifty ended in another state."}, "notes": ["A learned potential took the relaxation's first steps, and DFT finished it. No distortion of lower symmetry was looked for, except any that an order of spins or orbitals brings, so the crystal may be unstable against one.", "The values with spin–orbit coupling rest on a further run, with no atom moved and the spins started along c. All the others leave it out.", "The hull is built from a list of measured and predicted phases of these elements, in the same method. Most of those were relaxed by a learned potential and then loosely by DFT, which in a few left the potential's cell as it was.", "In our tests the cohesive energies of 22 transition metals missed by 0.4 eV per atom on average, and a compound carries its elements' errors in proportion.", "The states at the Fermi level are averaged over about 0.1 eV.", "The formation energy is relative to bcc V, fcc Rh, fcc Ir and fcc Pt.", "Our list of phases has no other structure of this formula, so none was compared.", "r²SCAN can give a metal moments that are too large, or that the real one lacks, and can choose the wrong order."], "caution": "Some of these results are doubtful; see the notes after them.", "values": {"formation_energy_eV_per_atom": -0.481, "energy_above_hull_meV_per_atom": 24, "cohesive_energy_eV_per_atom": 6.21, "band_gap_eV": 0.0, "states_at_fermi_level_per_eV_per_atom": 0.75, "unenhanced_sommerfeld_coefficient_mJ_per_K2_per_mol_of_atoms": 1.77, "density_g_per_cm3": 16.08, "volume_Å3_per_atom": 13.97, "magnetic_order": "ferromagnetic", "kind_of_order_is_decided_in_this_method": false, "net_moment_μB_per_formula_unit": 0.56, "formation_energy_with_spin_orbit_eV_per_atom": -0.481, "band_gap_with_spin_orbit_eV": 0.0, "states_at_fermi_level_with_spin_orbit_per_eV_per_atom": 0.75, "dimensions_of_bonding": 3, "is_polar": false, "nearest_neighbours_Å": {"Rh–Pt": 2.68, "V–Ir": 2.68}, "neighbours": {"V": "4 Ir at 2.68 Å, 4 Rh at 2.71 Å and 4 Pt at 2.72 Å [cuboctahedron]", "Rh": "4 Pt at 2.68 Å, 4 V at 2.71 Å and 4 Ir at 2.72 Å [cuboctahedron]", "Ir": "4 V at 2.68 Å, 4 Pt at 2.71 Å and 4 Rh at 2.72 Å [cuboctahedron]", "Pt": "4 Rh at 2.68 Å, 4 Ir at 2.71 Å and 4 V at 2.72 Å [cuboctahedron]"}, "shortest_distances_of_other_pairs_Å": {"V–V": 3.77, "Rh–Rh": 3.77, "Ir–Ir": 3.77, "Pt–Pt": 3.77}, "lowest_mixture_of_other_formulas": [{"formula": "V2Rh5Pt", "space_group": "Amm2", "share_of_atoms": 0.4, "formation_energy_eV_per_atom": -0.453, "structure_is_from": "OQMD"}, {"formula": "VIr3", "space_group": "P6_3/mmc", "share_of_atoms": 0.333, "formation_energy_eV_per_atom": -0.554, "structure_is_from": "the Materials Project"}, {"formula": "VPt3", "space_group": "Pm-3m", "share_of_atoms": 0.267, "formation_energy_eV_per_atom": -0.524, "structure_is_from": "the Materials Project"}], "energy_above_that_mixture_meV_per_atom": 24}, "structure": {"cell": {"a": 3.77, "b": 3.82, "c": 3.881}, "sites": [["V", "1a", 0, 0, 0], ["Rh", "1d", 0.5, 0, 0.5], ["Ir", "1f", 0.5, 0.5, 0], ["Pt", "1g", 0, 0.5, 0.5]], "relaxed_in": "r²SCAN", "before_relaxation": {"source": "a calculated one from the Alexandria database", "space_group": "Pmmm", "cell": {"a": 3.803, "b": 3.852, "c": 3.898}, "sites": [["V", "1a", 0, 0, 0], ["Rh", "1d", 0.5, 0, 0.5], ["Ir", "1f", 0.5, 0.5, 0], ["Pt", "1g", 0, 0.5, 0.5]]}}, "notes_on_the_results": {"notes": ["The VIr₃ in the mixture lies 19 meV per atom below a measured form, which is in space group Pm-3m (COD 1538096).", "The magnetic order is undecided, since the lowest states are too close to rank with confidence."]}, "run_times": {"relaxation_and_ground_state": ["The learned potential PET-OMat, first guess at the structure, which DFT may not use (4 atoms): 8 s on 4 vCPUs (AMD EPYC).", "r²SCAN single point, 10 runs: from 7 s (4 atoms, 150 k-points, spin-polarised) to 35 s (8 atoms, 384 k-points, spin-polarised, light settings) on 4 vCPUs (AMD EPYC), summing to 3.0 min.", "r²SCAN single point, 2 runs (spin-polarised): 15 s (16 atoms, 192 k-points, light settings) and 35 s (8 atoms, 2,025 k-points) on 16 vCPUs (AMD EPYC).", "r²SCAN relaxation, 4 runs (spin-polarised): from 10 s (4 atoms, 686 k-points, 5 steps) to 37 s (8 atoms, 2,025 k-points, 3 steps) on 16 vCPUs (AMD EPYC), summing to 95 s.", "r²SCAN single point, 2 runs (8 atoms, spin-polarised, light settings): 56 s (384 k-points) and 74 s (392 k-points) on 4 vCPUs (AMD EPYC).", "r²SCAN single point with band energies (4 atoms, 4,050 k-points, bands at 559 k-points, spin-polarised): 20 s on 16 vCPUs (AMD EPYC).", "r²SCAN single point with density of states (4 atoms, 2,662 k-points, spin-polarised): 16 s on 16 vCPUs (AMD EPYC).", "r²SCAN+SOC single point with density of states (4 atoms, 2,662 k-points): 30 s on 16 vCPUs (AMD EPYC).", "Together these used 78 vCPU-minutes."]}}